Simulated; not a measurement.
{"formula": "Nb3Mn2Ga3", "space_group": "Immm", "property": "magnetic ordering temperature, exchange couplings and magnons", "method": {"name": "r²SCAN linear response, with a classical Monte Carlo", "program": "The DFT code and UppASD 6.0.2"}, "notes": ["The spins are turned slightly, with all the electrons free to relax, and the energy is mapped on E = −Σ J e·e over pairs of unit vectors, so a positive J favours parallel spins.", "The model leaves out anisotropy, which can hold a collinear order against a small gain.", "The Curie–Weiss temperature is much rougher than an ordering temperature, and can have the wrong sign where couplings compete.", "A coupling's neighbours are the number of such pairs that an atom of its first site has, on average.", "An element's sites are numbered as they come in the structure.", "The remaining notes are on the crystal's structure and ground state.", "r²SCAN can give a metal moments that are too large, or that the real one lacks, and can choose the wrong order."], "caution": "Some of these results are doubtful; see the notes after them.", "structure": {"cell": {"a": 3.998, "b": 3.871, "c": 16.321}, "sites": [["Nb", "2a", 0, 0, 0], ["Nb", "4j", 0.5, 0, 0.3715], ["Mn", "4i", 0, 0, 0.2506], ["Ga", "2c", 0.5, 0.5, 0], ["Ga", "4j", 0.5, 0, 0.1341]], "relaxed_in": "r²SCAN", "starting_structure": "a calculated one from the Alexandria database"}, "values": {"neel_temperature_K": null, "mean_field_temperature_K": null, "curie_weiss_temperature_K": -929, "model_keeps_the_order": false, "magnon_bandwidth_meV": null, "mean_spins_with_what_they_induce_μB": {"Mn": 2.9}, "chief_couplings": [{"pair": "Mn–Mn", "distance_Å": 2.78, "neighbours": 4, "spins": "parallel", "J_meV": -96.6}, {"pair": "Mn–Mn", "distance_Å": 3.87, "neighbours": 2, "spins": "parallel", "J_meV": 8.3}, {"pair": "Mn–Mn", "distance_Å": 4.0, "neighbours": 2, "spins": "parallel", "J_meV": 11.9}, {"pair": "Mn–Mn", "distance_Å": 5.57, "neighbours": 4, "spins": "parallel", "J_meV": 29.3}, {"pair": "Mn–Mn", "distance_Å": 6.14, "neighbours": 4, "spins": "parallel", "J_meV": 6.1}, {"pair": "Mn–Mn", "distance_Å": 8.14, "neighbours": 1, "spins": "opposed", "J_meV": 18.3}, {"pair": "Mn–Mn", "distance_Å": 8.62, "neighbours": 8, "spins": "opposed", "J_meV": -8.5}]}, "ground_state": {"method": "r²SCAN", "program": "dft", "energy_above_hull_meV_per_atom": 120, "magnetic_order": "antiferromagnetic"}, "notes_on_the_results": {"notes": ["In this calculation it is a metal. The moment on Nb2 (0.42 μB) counts as induced, and not as a spin. Induced moments are by Hirshfeld's partitioning.", "All of one atom's couplings add up to: Mn −207 meV. In such a sum each counts as positive where it favours this order. The model fades them out between 12 and 24 Å, and each sum is of the faded ones, though the chief couplings are given whole. Couplings that aren't listed change these sums markedly. In the model, parallel spins lie 17 meV per spin above this order, with the structure held.", "Cooled in UppASD, the model ends in another collinear order, 420 meV per spin below this order. In that state the Mn–Mn pairs at 2.78 Å that are parallel in this order have a mean cosine of −1.00, and the Mn–Mn pairs at 6.14 Å that are parallel in this order have a mean cosine of −1.00.", "In a classical Monte Carlo (UppASD) the cooled state orders at 1960 K, against 2460 K in mean field. Since that state isn't the collinear order that was calculated, neither of its temperatures is given as a value. Couplings from small turns may not hold so far from the calculated order, so they suggest only that turning some spins would lower it.", "The response is on a k-mesh of 360 points, with a smearing of 0.1 eV.", "A metal's distant couplings converge slowly. In our test on 142 metals of up to 16 atoms, by the force theorem, a k-mesh 1.5 times as fine, with the couplings faded out by 36 Å, changed the mean-field temperature by a median 1%. It changed those stiffnesses and magnon speeds that we would give as values by a median 3%, and one in ten by over 14%, and it reversed the order's stability against small turns in 9 of the metals."]}, "run_times": {"this_property": ["r²SCAN single point (16 atoms, 64 k-points, spin-polarised, light settings): 63 s on 4 vCPUs (Intel Xeon).", "r²SCAN single point with exchange couplings (16 atoms, 360 k-points, spin-polarised): 8.8 min on 16 vCPUs (Intel Xeon).", "UppASD, classical Heisenberg Monte Carlo temperature scan with the model's ground state (4 spins and 1,816 couplings per cell, supercells of some thousands of spins): 9.4 min on 2 vCPUs (AMD EPYC).", "Together these used 2.7 vCPU-hours."]}}